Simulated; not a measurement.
{"formula": "Li3CaZn8", "space_group": "P3m1", "property": "plasma frequency and Fermi velocity", "method": {"name": "r²SCAN", "program": "The DFT code and BoltzTraP2 26.3.1", "known_error": "In our tests on 28 metals, its plasma frequencies missed the measured ones by 13% in the median and were mostly too high, most of all in the magnets Fe and FeSn, at 1.7 and 2.6 times the measured."}, "notes": ["BoltzTraP2 interpolated the bands from 357 irreducible k-points. The sums over the Fermi surface are at 300 K, without spin–orbit coupling. The plasma frequency is Drude's, unscreened. All electrons are taken to have one mean free path λ, which isn't calculated. Correlations that make electrons heavier are left out."], "structure": {"cell": {"a": 5.173, "c": 8.517}, "sites": [["Li", "1a", 0, 0, 0], ["Li", "1a", 0, 0, 0.3574], ["Li", "1b", "1/3", "2/3", 0.4727], ["Ca", "1b", "1/3", "2/3", 0.8553], ["Zn", "1c", "2/3", "1/3", 0.4166], ["Zn", "1c", "2/3", "1/3", 0.9213], ["Zn", "3d", 0.498, 0.502, 0.1729], ["Zn", "3d", 0.8362, 0.1638, 0.657]], "relaxed_in": "r²SCAN", "starting_structure": "a calculated one from the Alexandria database"}, "values": {"plasma_frequency_eV": 4.16, "rms_fermi_velocity_1e5_m_per_s": 5.8, "resistivity_times_mean_free_path_1e-16_ohm_m2": 18.9, "lowest_plasma_frequency_eV": 4.09, "highest_plasma_frequency_eV": 4.31, "resistivity_times_mean_free_path_along_best_axis_1e-16_ohm_m2": 17.8, "resistivity_times_mean_free_path_along_worst_axis_1e-16_ohm_m2": 19.5}, "ground_state": {"method": "r²SCAN", "program": "dft", "energy_above_hull_meV_per_atom": 32, "magnetic_order": "none"}, "notes_on_the_results": {"notes": ["The plasma frequency is 4.09 eV in the ab plane and 4.31 along c, with a root mean square of 4.16. On their own k-mesh, these sums have 0.32 states per eV and atom at the Fermi level.", "The resistivity times λ is 19.5 × 10⁻¹⁶ Ω m² in the ab plane and 17.8 along c, with a harmonic mean of 18.9."]}, "run_times": {"this_property": ["r²SCAN single point with band energies, 5 runs (12 atoms, 288 k-points): from 14 s (bands at 54 k-points) to 45 s (bands at 320 k-points) on 16 vCPUs (Intel Xeon), summing to 2.5 min.", "BoltzTraP2, band interpolation and Boltzmann transport, 3 runs (12 atoms, 6 bands): from 8 s (54 irreducible k-points) to 14 s (147 irreducible k-points) on 4 vCPUs (AMD EPYC), summing to 34 s.", "Together these used 42 vCPU-minutes."]}}